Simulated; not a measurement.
{"formula": "YB", "space_group": "Cmcm", "property": "plasma frequency and Fermi velocity", "method": {"name": "r²SCAN+rVV10", "program": "The DFT code and BoltzTraP2 26.3.1", "known_error": "In our tests on 28 metals, its plasma frequencies missed the measured ones by 13% in the median and were mostly too high, most of all in the magnets Fe and FeSn, at 1.7 and 2.6 times the measured."}, "notes": ["BoltzTraP2 interpolated the bands from 456 irreducible k-points. The sums over the Fermi surface are at 300 K, without spin–orbit coupling. The plasma frequency is Drude's, unscreened. All electrons are taken to have one mean free path λ, which isn't calculated. Correlations that make electrons heavier are left out."], "structure": {"cell": {"a": 3.553, "b": 12.916, "c": 3.187}, "sites": [["Y", "4c", 0, 0.1254, 0.25], ["B", "4c", 0, 0.477, 0.25]], "relaxed_in": "r²SCAN+rVV10", "starting_structure": "a calculated one from the Alexandria database"}, "values": {"plasma_frequency_eV": 4.52, "rms_fermi_velocity_1e5_m_per_s": 4.87, "resistivity_times_mean_free_path_1e-16_ohm_m2": 12.3, "lowest_plasma_frequency_eV": 3.6, "highest_plasma_frequency_eV": 5.72, "resistivity_times_mean_free_path_along_best_axis_1e-16_ohm_m2": 8.16, "resistivity_times_mean_free_path_along_worst_axis_1e-16_ohm_m2": 17.2}, "ground_state": {"method": "r²SCAN+rVV10", "program": "dft", "energy_above_hull_meV_per_atom": 28, "magnetic_order": "none"}, "notes_on_the_results": {"notes": ["The plasma frequency is 5.72 eV along c, 3.96 along b and 3.60 along a, with a root mean square of 4.52.", "The resistivity times λ is 8.16 × 10⁻¹⁶ Ω m² along c, 15.9 along b and 17.2 along a, with a harmonic mean of 12.3."]}, "run_times": {"this_property": ["r²SCAN+rVV10 single point with band energies, 2 runs (4 atoms, 540 k-points): 7 s (bands at 190 k-points) and 7 s (bands at 320 k-points) on 4 vCPUs (AMD EPYC).", "r²SCAN+rVV10 single point with band energies (4 atoms, 540 k-points, bands at 456 k-points): 5 s on 16 vCPUs (AMD EPYC).", "BoltzTraP2, band interpolation and Boltzmann transport, 2 runs (4 atoms, 4 bands): 5 s (190 irreducible k-points) and 5 s (456 irreducible k-points) on 4 vCPUs (AMD EPYC).", "Together these used 2.9 vCPU-minutes."]}}